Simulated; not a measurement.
{"formula": "Sr2GaSbO6", "space_group": "P2_1/c", "property": "spin–orbit splittings at the band edges", "method": {"name": "r²SCAN with spin–orbit coupling", "program": "dft", "known_error": "In our tests on 11 semiconductors with no atom heavier than tellurium, r²SCAN's split-off energies were typically 5% under the measured ones (in Carrier and Wei, arXiv:cond-mat/0403409), while its gaps are usually too narrow, and its spin splittings have had only one test against measurement (Sakano et al., arXiv:1205.3005)."}, "notes": ["The bands, and so the gap, were made self-consistent with spin–orbit coupling, with no atom moved.", "The crystal has an inversion, which with time reversal keeps every level twofold, so no band's spins are split.", "The remaining notes are on the crystal's structure and ground state.", "The gap in r²SCAN is typically 20 to 30% too narrow, by our tests."], "values": {"r²SCAN_gap_without_the_coupling_eV": 2.27, "r²SCAN_gap_with_the_coupling_eV": 2.27, "valence_top_at": "Γ", "conduction_bottom_at": "Γ", "valence_spin_splitting_meV": 0, "valence_spin_splitting_coefficient_α_eV_Å": 0, "conduction_spin_splitting_meV": 0, "conduction_spin_splitting_coefficient_α_eV_Å": 0}, "measured": ["Measured on Sr2GaSbO6 (I4/m): band gap 3.52 eV (powder, 295 K, diffuse reflectance).", "Measured on Sr2GaSbO6 (B-site ordered tetragonal double perovskite, I4/m): band gap 3.83 eV (powder, 300 K, diffuse reflectance)."], "structure": {"cell": {"a": 5.594, "b": 5.562, "c": 9.635, "beta": 125.5}, "sites": [["Sr", "4e", 0.2478, 0.0054, 0.7497], ["Ga", "2a", 0, 0, 0], ["Sb", "2d", 0.5, 0, 0.5], ["O", "4e", 0.2175, 0.241, 0.4755], ["O", "4e", 0.235, 0.7415, 0.4755], ["O", "4e", 0.2971, 0.0016, 0.2501]], "relaxed_in": "r²SCAN", "starting_structure": "a calculated one from the Alexandria database"}, "ground_state": {"method": "r²SCAN", "program": "dft", "energy_above_hull_meV_per_atom": 0, "magnetic_order": "none"}, "notes_on_the_results": {"notes": ["Without the coupling, the valence edge at Γ has three levels within 104 meV. With it, the second pair of levels there lies 47 meV lower than the first, and the third 104 meV lower. The closest fit to one threefold level has a split-off energy of 9.5 meV. That doesn't count as a value, since unrelated levels can fit so small an energy by chance.", "Without the coupling, the conduction edge isn't a threefold level that lies clear of the other bands, so it gets no split-off energy."]}, "run_times": {"this_property": ["r²SCAN+SOC single point with band energies (20 atoms, 36 k-points, with a search for the band edges over many further k-points): 17 s on 16 vCPUs (AMD EPYC)."]}}